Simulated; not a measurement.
{"formula": "CaMn2SnO6", "space_group": "R3", "property": "dielectric response", "method": {"name": "r²SCAN+U (U = 1.7 eV on Mn) finite displacements for the vibrations and the Born charges, by forces and Berry phases, and HSE06 perturbation theory for the electronic permittivity, at 0 K, in its magnetic order", "program": "dft", "known_error": "In our tests of this method on magnetic insulators in which HSE06 gave a value, most of them with a U, the electronic permittivity was typically 5% from the measured one (12 crystals, whose mean errors reached 10%), and the static one typically 7% (15, many measured at room temperature, whose mean errors reached 21%)."}, "notes": ["Perturbation theory here doesn't take r²SCAN with spin, so the electronic permittivity is HSE06's, on the same structure.", "The indices and the reflectance, at normal incidence, hold well below the gap and above the vibrations, and the polarisability is by Clausius and Mossotti's relation. A single permittivity is a mean over directions, and the single index and the reflectance follow from the mean electronic permittivity. The principal indices are listed lowest first, and the birefringence is their spread.", "Tensors have x along a and y in the plane of a and b, and a Born tensor is that of the atom at its site's listed position, with a row for each direction of the field. An element's sites are numbered in the structure's order.", "The listed frequencies are harmonic, at Γ and transverse, with each degenerate set given once. Stability away from Γ wasn't calculated.", "The static permittivity is for a cell that keeps its shape, so it leaves out any part from a piezoelectric strain.", "The values leave out spin–orbit coupling.", "The remaining notes are on the crystal's structure and ground state.", "In our tests on oxides, the gap in r²SCAN with a U missed measured ones by 0.5 eV on average, and was about as often too wide as too narrow.", "r²SCAN+U can choose the wrong magnetic order, or give one to a crystal that really has none."], "caution": "Some of these results are doubtful; see the notes after them.", "values": {"static_permittivity": 14.1, "electronic_permittivity": 5.92, "ionic_permittivity": 8.23, "refractive_index": 2.43, "principal_refractive_indices": [2.335, 2.482, 2.482], "birefringence": 0.146, "reflectance_below_the_gap": 0.174, "electronic_polarisability_Å3_per_formula_unit": 17.3, "static_permittivity_tensor": [[14.5, 0, 0], [0, 14.5, 0], [0, 0, 13.4]], "electronic_permittivity_tensor": [[6.16, 0, 0], [0, 6.16, 0], [0, 0, 5.45]], "born_charges_e": [{"site": "Ca", "mean": 2.55, "tensor": [[2.44, -0.07, 0], [0.07, 2.44, 0], [0, 0, 2.76]]}, {"site": "Mn1", "mean": 3.48, "tensor": [[3.81, -0.75, 0], [0.75, 3.81, 0], [0, 0, 2.81]]}, {"site": "Mn2", "mean": 2.71, "tensor": [[2.67, -0.11, 0], [0.11, 2.67, 0], [0, 0, 2.8]]}, {"site": "Sn", "mean": 3.9, "tensor": [[4.6, -0.16, 0], [0.16, 4.6, 0], [0, 0, 2.5]]}, {"site": "O1", "mean": -2.24, "tensor": [[-2.03, -0.32, 0.07], [-0.92, -2.54, -0.83], [-0.08, -0.92, -2.17]]}, {"site": "O2", "mean": -1.97, "tensor": [[-2.18, 0.76, -0.12], [0.63, -2.27, 0.29], [-0.06, 0.66, -1.46]]}], "infrared_active_frequencies_cm-1": [172, 203, 214, 222, 234, 259, 315, 343, 344, 367, 424, 464, 479, 495, 512, 543, 598, 607], "permittivity_that_each_adds": [0.34, 0.31, 1.21, 0.09, 0.01, 0.84, 0.99, 0.93, 0.19, 0.01, 0.29, 1.81, 0.53, 0.39, 0.22, 0.04, 0.01, 0.01], "other_optical_frequencies_cm-1": [], "highest_polar_longitudinal_frequency_cm-1": 629}, "structure": {"cell": {"a": 5.279, "c": 14.462}, "sites": [["Ca", "3a", 0, 0, 0], ["Mn", "3a", 0, 0, 0.213], ["Mn", "3a", 0, 0, 0.7265], ["Sn", "3a", 0, 0, 0.5197], ["O", "9b", 0.0372, 0.365, 0.7952], ["O", "9b", 0.0766, 0.7392, 0.2825]], "relaxed_in": "r²SCAN+U (U = 1.7 eV on Mn)", "starting_structure": "a calculated one from the Alexandria database"}, "ground_state": {"method": "r²SCAN+U", "program": "dft", "energy_above_hull_meV_per_atom": 58, "magnetic_order": "ferromagnetic"}, "notes_on_the_results": {"notes": ["Of the 8.23 that the ions add to the mean permittivity, 1.81 comes from the vibration at 464 cm⁻¹ (kinetic energy 78% O and 21% Mn), 1.21 from that at 214 cm⁻¹ (63% Ca and 33% O) and 0.99 from that at 315 cm⁻¹ (57% O, 19% Mn and 17% Sn). The lowest vibration that adds 0.1 or more is at 172 cm⁻¹ (48% Mn, 19% Sn, 17% O and 15% Ca), and adds 0.34. The polar vibrations' mean frequency, weighted by what each adds and taken over inverse squares, is 295 cm⁻¹.", "The lowest optical vibration's kinetic energy is 48% Mn, 19% Sn, 17% O and 15% Ca, and the highest one's 100% O.", "Where the gap without exact exchange is narrow or closed, as it is here, HSE06's electronic permittivity can be far off.", "For comparison, the crystal was relaxed again and calculated wholly in PBEsol, with a U of 3.9 eV on Mn. Its volume there is 0.1% larger. Its gap on the k-mesh is then 0.82 eV. That gives a mean electronic permittivity of 8.27 and a static one of 16.4, with the lowest vibration at 166 cm⁻¹. That relaxation, and any run in PBEsol with phonons or Berry phases, count in this record's times, but not in its values."]}, "run_times": {"this_property": ["r²SCAN+U finite-difference Γ-point phonons with their ground state (10 atoms, 6×6×6 k-mesh, spin-polarised): 4.8 min on 16 vCPUs (Intel Xeon).", "r²SCAN+U single point with Berry-phase polarisation (10 atoms, 7×7×7 k-mesh, spin-polarised): 30 s on 4 vCPUs (Intel Xeon).", "r²SCAN+U single point with Berry-phase polarisation, 20 runs (10 atoms, 7×7×7 k-mesh, spin-polarised): 12 to 38 s each on 16 vCPUs, summing to 8.0 min.", "HSE06 single point (10 atoms, 4×4×4 k-mesh, spin-polarised): 17 s on 16 vCPUs (AMD EPYC).", "HSE06 DFPT permittivity and Born charges with their ground state (10 atoms, 4×4×4 k-mesh, further k-points of its own for the field's response, spin-polarised): 3.4 min on 16 vCPUs (Intel Xeon).", "PBEsol+U single point, 3 runs (10 atoms, spin-polarised): from 6 s (98 k-points) to 21 s (7×7×7 k-mesh) on 4 vCPUs, summing to 45 s.", "PBEsol+U relaxation (10 atoms, 196 k-points, spin-polarised, 6 steps): 8 s on 16 vCPUs (AMD EPYC).", "PBEsol+U single point with band energies, 2 runs (10 atoms, 7×7×7 k-mesh, spin-polarised): 14 s (bands at 15 k-points) and 35 s (bands at 175 k-points) on 4 vCPUs.", "PBEsol+U DFPT Γ-point phonons, permittivity and Born charges with their ground state (10 atoms, 6×6×6 k-mesh, further k-points of its own for the field's response, spin-polarised): 1.9 min on 16 vCPUs (Intel Xeon).", "Together these used 5.0 vCPU-hours."]}}